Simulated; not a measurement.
{"formula": "Ta4W3Al", "space_group": "Pmmm", "property": "plasma frequency and Fermi velocity", "method": {"name": "r²SCAN", "program": "The DFT code and BoltzTraP2 26.3.1", "known_error": "In our tests on 28 metals, its plasma frequencies missed the measured ones by 13% in the median and were mostly too high, most of all in the magnets Fe and FeSn, at 1.7 and 2.6 times the measured."}, "notes": ["BoltzTraP2 interpolated the bands from 1690 irreducible k-points. The sums over the Fermi surface are at 300 K, without spin–orbit coupling. The plasma frequency is Drude's, unscreened. All electrons are taken to have one mean free path λ, which isn't calculated. Correlations that make electrons heavier are left out."], "values": {"plasma_frequency_eV": 4.01, "rms_fermi_velocity_1e5_m_per_s": 4.61, "resistivity_times_mean_free_path_1e-16_ohm_m2": 15.2, "lowest_plasma_frequency_eV": 3.3, "highest_plasma_frequency_eV": 5.04, "resistivity_times_mean_free_path_along_best_axis_1e-16_ohm_m2": 9.91, "resistivity_times_mean_free_path_along_worst_axis_1e-16_ohm_m2": 23.4}, "structure": {"cell": {"a": 3.28, "b": 4.503, "c": 9.102}, "sites": [["Ta", "1a", 0, 0, 0], ["Ta", "1c", 0, 0, 0.5], ["Ta", "2r", 0, 0.5, 0.2468], ["W", "1f", 0.5, 0.5, 0], ["W", "2s", 0.5, 0, 0.258], ["Al", "1h", 0.5, 0.5, 0.5]], "relaxed_in": "r²SCAN", "starting_structure": "a calculated one from the Alexandria database"}, "ground_state": {"method": "r²SCAN", "program": "dft", "energy_above_hull_meV_per_atom": 44, "magnetic_order": "none"}, "notes_on_the_results": {"notes": ["The plasma frequency is 5.04 eV along a, 3.46 along b and 3.30 along c, with a root mean square of 4.01. On their own k-mesh, these sums have 0.49 states per eV and atom at the Fermi level.", "The resistivity times λ is 9.91 × 10⁻¹⁶ Ω m² along a, 18.6 along b and 23.4 along c, with a harmonic mean of 15.2."]}, "run_times": {"this_property": ["r²SCAN single point with band energies (8 atoms, 324 k-points, bands at 108 k-points): 19 s on 4 vCPUs (AMD EPYC).", "r²SCAN single point with band energies, 6 runs (8 atoms, 324 k-points): from 11 s (bands at 320 k-points) to 21 s (bands at 1,690 k-points) on 16 vCPUs (AMD EPYC), summing to 84 s.", "BoltzTraP2, band interpolation and Boltzmann transport, 4 runs (8 atoms, 8 bands): from 6 s (108 irreducible k-points) to 25 s (1,690 irreducible k-points) on 4 vCPUs (AMD EPYC), summing to 45 s.", "Together these used 27 vCPU-minutes."]}}